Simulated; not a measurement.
{"property": "hyperfine couplings of a paramagnetic defect, as ESR and ENDOR would see them", "host": "4H-SiC", "formula": "SiC", "defect": "Cl on a site of C next to an interstitial H", "symbol": "Cl_C–H_i", "charge": 1, "spin_S": "1/2", "lies_on": "the quasi-cubic site of C", "method": "Every coupling is calculated by DFT, and not measured, in the plane-wave PAW program VASP 6.6.1 (a patched build), with the tensors as in Szász, Hornos, Marsman and Gali (Phys. Rev. B 88, 075202). Each is under its method's name: the screened hybrid HSE06; DD-PBE0, an unscreened hybrid with a share of 1/ε∞ = 0.151 of exact exchange (with ε∞ from r²SCAN in our DFT code); the meta-GGA r²SCAN; or the GGA PBEsol. With less exact exchange a trapped carrier tends to spread further. The cell has 160 sites, on r²SCAN's lattice from our DFT code, with the Γ point alone, a cutoff of 400 eV and the PAW files C, Cl_GW, H and Si_GW. The starting structure and the spin came from an earlier search over sites, shapes and spins, in r²SCAN and HSE06 in our DFT code. HSE06 relaxed it at that spin, aiming at forces under 0.05 eV/Å. Each method was then made self-consistent at that one structure and spin, from HSE06's orbitals. To show the one k-point's error, which is probably smaller in the hybrids, PBEsol was also run on a 2×2×2 Monkhorst–Pack mesh. The contact term includes VASP's perturbative term for the core's polarisation at C, which VASP finds with a GGA's potential in every method. It leaves out the frozen core's polarisation at Cl and Si. The calculation is scalar-relativistic, with no spin–orbit coupling, and so has no g shift and no orbital term. It has no vibrations either. Nuclear spins, moments and abundances are from EasySpin's table, after Stone (IAEA INDC(NDS)-0658 and 0650).", "lab_check": "For nuclei other than transition-metal guests' own, the method passed its check against 73 measured couplings of 45 centres: HSE06's median error in a coupling's size was 7%, with 65 within 30%. DD-PBE0's was 7%, r²SCAN's 10% and PBEsol's 19%. HSE06's median error in 16 measured quadrupole couplings' sizes was 8%, and 58 of 71 centres had the point group of their source's model. Signs weren't checked, and many of the measured values were read from abstracts or from others' tables. Another 8 measured centres have no finished calculation.", "known_error": "In tests in HSE06 on a few centres, the largest coupling of the atom with the most spin changed by up to 7% in a cell twice as large (5 centres, in SiC, AlN, Si₃N₄ and HfO₂), by up to 3% with a higher cutoff and finer grids (9 centres), and by under 1% when relaxed further (10). In the first two of those tests, weaker couplings changed by up to 11% and 6%. All of those were at the Γ point. For five more centres in smaller cells of InGaZnO₄, In₂O₃ and ZnO, three of them at a mean-value point, the higher cutoff and finer grids changed none by over 4%. In narrower gaps the spin reaches further, and the errors are larger: for Se⁺ in Si, in PBEsol, 512 sites on a mesh changed the nearest Si's coupling by about 20%, and a weaker one by over a factor of two. Each PAW file was tested on a few small radicals or free ions, against all-electron X2C in PySCF in the same functional, with the coupling's operator by our own code. Each isotope below has VASP's error in a for the worst test with s-like spin, and for the worst with pure p or d spin, whose a comes from polarisation alone, where there was such a test. Those errors are percentages of the all-electron HSE06 value, and a positive one lies on the side away from zero. With p or d spin, much of r²SCAN's and PBEsol's difference from HSE06 in a is this error in the core's treatment, so b and the atoms' spins compare the functionals more fairly. The field gradients weren't tested in that way. Quadrupole couplings of B, Zn, Ga, Ge and In may be somewhat off. Searching 61 defects again, with three times the random moves, found a lower state at 7 of their 183 stable charges (4%).", "definitions": "Couplings are for H = S·A·I, with the state's whole spin S, and include the sign of the isotope's magnetic moment. The isotropic part a is the contact term. The axial part b is half of the dipolar principal value of largest size, so an axial tensor has a + 2b along its axis and a − b across it. At g = 2, 28.0 MHz splits a line by 1 mT. Vzz is the electric field gradient's principal value of largest size, and η is |Vxx − Vyy|/|Vzz|. In the methods other than HSE06, b and Vzz are from the principal values whose axes lie nearest to HSE06's. An atom's spin is the net spin, in electrons, of all the space that is nearer to it than to any other atom, so a vacancy's is shared among its neighbours. The parts by angular momentum are those within its PAW sphere, which misses much of a diffuse orbital and can take in some of a neighbour's. Places are in Å from the defect's middle. They and the axes are in the Cartesian frame of the primitive cell below. A small v is a vacancy.", "structure_in_HSE06": {"in_words": "One H lies between the sites, with 1 Si at 1.47 Å. One Cl lies on a 4-fold site of C, with 4 Si at 2.21 to 2.51 Å. Those two atoms are 3.96 Å apart.", "atoms_as_element_x_y_z_spin": ["H -1.60 -0.92 0.71 0.00", "Cl 1.60 0.92 -0.71 0.02", "Si -0.42 -0.24 0.14 0.00", "Si -1.51 -2.64 -0.04 0.00", "Si -3.05 0.02 -0.04 0.00", "C -1.49 -2.66 1.87 0.00", "C -3.05 0.05 1.87 0.00", "C -3.06 -1.76 -0.70 0.00", "Si 3.40 -0.12 0.06 0.03", "Si 1.60 0.92 -2.95 0.01", "C 0.07 0.04 1.90 0.00", "C 0.07 -1.80 -0.71 0.00", "C -1.52 0.96 -0.71 0.00", "Si -3.03 -1.74 2.48 0.00", "Si 1.59 3.28 0.15 0.35", "Si 0.05 -1.76 2.51 0.00", "Si -1.50 0.94 2.51 0.00"]}, "spin_on_all_atoms_by_element": {"HSE06": {"C": 0.25, "Cl": 0.02, "H": 0.0, "Si": 0.72}, "DD-PBE0": {"C": 0.25, "Cl": 0.02, "H": 0.0, "Si": 0.72}, "r²SCAN": {"C": 0.25, "Cl": 0.02, "H": 0.0, "Si": 0.73}, "PBEsol": {"C": 0.27, "Cl": 0.02, "H": 0.0, "Si": 0.7}, "PBEsol on the mesh": {"C": 0.29, "Cl": 0.02, "H": 0.0, "Si": 0.68}}, "isotopes": {"³⁵Cl": {"I": "3/2", "γ/2π_MHz/T": 4.177, "Q_barn": -0.0817, "natural_abundance_percent": 75.78, "tests_on_radicals": {"with s-like spin": {"all_electron_a_in_HSE06_MHz": 75.1, "VASP's_error_percent": {"HSE06": 2, "r²SCAN": -10, "PBEsol": 9}}, "with pure p spin": {"all_electron_a_in_HSE06_MHz": -17.0, "VASP's_error_percent": {"HSE06": -28, "r²SCAN": 82, "PBEsol": -97}}, "VASP's_error_in_b_in_HSE06_percent": 0}}, "¹H": {"I": "1/2", "γ/2π_MHz/T": 42.577, "natural_abundance_percent": 99.9885, "tests_on_radicals": {"with s-like spin": {"all_electron_a_in_HSE06_MHz": 1440, "VASP's_error_percent": {"HSE06": 0, "r²SCAN": 1, "PBEsol": 0}}}}, "²⁹Si": {"I": "1/2", "γ/2π_MHz/T": -8.465, "natural_abundance_percent": 4.6832, "tests_on_radicals": {"with s-like spin": {"all_electron_a_in_HSE06_MHz": -416, "VASP's_error_percent": {"HSE06": 1, "r²SCAN": -5, "PBEsol": 2}}, "with pure p spin": {"all_electron_a_in_HSE06_MHz": -145, "VASP's_error_percent": {"HSE06": 3, "r²SCAN": -15, "PBEsol": 8}}, "VASP's_error_in_b_in_HSE06_percent": -1}}, "¹³C": {"I": "1/2", "γ/2π_MHz/T": 10.708, "natural_abundance_percent": 1.07, "tests_on_radicals": {"with s-like spin": {"all_electron_a_in_HSE06_MHz": 288, "VASP's_error_percent": {"HSE06": 1, "r²SCAN": 9, "PBEsol": 5}}, "with pure p spin": {"all_electron_a_in_HSE06_MHz": 83.2, "VASP's_error_percent": {"HSE06": 5, "r²SCAN": 40, "PBEsol": 19}}, "VASP's_error_in_b_in_HSE06_percent": 3}}}, "about_the_shells": "No symmetry was imposed on the runs. The approximate point group has those of the crystal's operations that keep the nearby atoms within 0.07 Å (0.2 Å in a flexible network, if its bonds match), and the main spins and their couplings within 15%, in HSE06 or on a mesh if one was run. Spins and tensors are averaged over it, since the supercell and its k-point often have less symmetry than the defect. Where they split like nuclei by more than that, the group found is too low. A shell is the nuclei of one element that lie about as far from the defect's middle and whose principal values match within about 5% of the largest, by symmetry or by chance. Its values are their mean, and its place, neighbours and axis are those of one of them. Only the defect's own atoms, those with the most spin and the most strongly coupled are given, and none that lies nearly as close to the defect's image in the next cell. The values are for one frozen structure, whose spin can be gathered on fewer atoms than ESR finds. A real centre that hops or tunnels between like distortions shows their average, and one on another of the host's sites may differ.", "approximate_point_group": "C1", "shells": [{"nucleus": "³⁵Cl", "count": 1, "role": "the defect's own", "place_Å": "1.60 0.92 -0.71", "from_the_nearest_atom_with_the_most_spin_Å": 2.51, "neighbours": "4 Si at 2.21 to 2.51 Å", "spin_on_each_atom": {"HSE06": 0.023, "DD-PBE0": 0.023, "r²SCAN": 0.023, "PBEsol": 0.024, "PBEsol on the mesh": 0.024}, "spin_in_its_sphere_in_HSE06": {"s": 0.008, "p": 0.006, "d": 0.003}, "isotropic_a_MHz": {"HSE06": 75.0, "DD-PBE0": 77.7, "r²SCAN": 72.7, "PBEsol": 83.8, "PBEsol on the mesh": 77.0}, "axial_b_MHz": {"HSE06": 2.03, "DD-PBE0": 2.0, "r²SCAN": 1.92, "PBEsol": 1.9, "PBEsol on the mesh": 1.81}, "principal_values_in_HSE06_MHz": [79.1, 73.7, 72.3], "axis_of_b_in_HSE06": "0.53 0.78 0.33", "quadrupole_coupling_eQVzz/h_MHz": {"HSE06": 15.9, "DD-PBE0": 15.7, "r²SCAN": 15.4, "PBEsol": 14.8, "PBEsol on the mesh": 15.3}, "η_in_HSE06": 0.95}, {"nucleus": "¹H", "count": 1, "role": "the defect's own", "place_Å": "-1.60 -0.92 0.71", "from_the_nearest_atom_with_the_most_spin_Å": 5.31, "neighbours": "1 Si at 1.47 Å", "spin_on_each_atom": {"HSE06": 0.002, "DD-PBE0": 0.003, "r²SCAN": 0.003, "PBEsol": 0.003, "PBEsol on the mesh": 0.004}, "spin_in_its_sphere_in_HSE06": {"s": 0.001}, "isotropic_a_MHz": {"HSE06": 5.21, "DD-PBE0": 5.68, "r²SCAN": 5.87, "PBEsol": 7.06, "PBEsol on the mesh": 8.01}, "axial_b_MHz": {"HSE06": 0.28, "DD-PBE0": 0.28, "r²SCAN": 0.29, "PBEsol": 0.29, "PBEsol on the mesh": 0.29}, "principal_values_in_HSE06_MHz": [5.78, 5.01, 4.83], "axis_of_b_in_HSE06": "0.66 0.74 -0.10"}, {"nucleus": "²⁹Si", "count": 1, "role": "the one with the most spin in HSE06", "place_Å": "1.59 3.28 0.15", "neighbours": "3 C at 1.83 Å, 1 Cl at 2.51 Å and 2 Si at 2.61 to 2.62 Å", "spin_on_each_atom": {"HSE06": 0.347, "DD-PBE0": 0.33, "r²SCAN": 0.347, "PBEsol": 0.277, "PBEsol on the mesh": 0.288}, "spin_in_its_sphere_in_HSE06": {"s": 0.017, "p": 0.148, "d": 0.012}, "isotropic_a_MHz": {"HSE06": -134, "DD-PBE0": -122, "r²SCAN": -160, "PBEsol": -101, "PBEsol on the mesh": -104}, "axial_b_MHz": {"HSE06": -50.3, "DD-PBE0": -48.1, "r²SCAN": -49.3, "PBEsol": -41.2, "PBEsol on the mesh": -42.9}, "principal_values_in_HSE06_MHz": [-234, -83.7, -83.4], "axis_of_b_in_HSE06": "0.00 0.95 0.32"}, {"nucleus": "²⁹Si", "count": 1, "place_Å": "1.60 0.93 2.48", "from_the_nearest_atom_with_the_most_spin_Å": 3.31, "neighbours": "4 C at 1.87 to 1.90 Å", "spin_on_each_atom": {"HSE06": 0.018, "DD-PBE0": 0.018, "r²SCAN": 0.019, "PBEsol": 0.017, "PBEsol on the mesh": 0.017}, "spin_in_its_sphere_in_HSE06": {"s": 0.007, "p": 0.008}, "isotropic_a_MHz": {"HSE06": -61.3, "DD-PBE0": -62.4, "r²SCAN": -63.0, "PBEsol": -62.9, "PBEsol on the mesh": -52.3}, "axial_b_MHz": {"HSE06": -2.6, "DD-PBE0": -2.5, "r²SCAN": -2.59, "PBEsol": -2.22, "PBEsol on the mesh": -2.3}, "principal_values_in_HSE06_MHz": [-66.5, -58.8, -58.7], "axis_of_b_in_HSE06": "0.31 0.90 -0.32"}, {"nucleus": "¹³C", "count": 1, "place_Å": "-1.49 6.26 -0.67", "from_the_nearest_atom_with_the_most_spin_Å": 4.36, "neighbours": "4 Si at 1.86 to 1.89 Å", "spin_on_each_atom": {"HSE06": 0.016, "DD-PBE0": 0.016, "r²SCAN": 0.016, "PBEsol": 0.016, "PBEsol on the mesh": 0.019}, "spin_in_its_sphere_in_HSE06": {"s": 0.006, "p": 0.005}, "isotropic_a_MHz": {"HSE06": 44.2, "DD-PBE0": 45.6, "r²SCAN": 44.4, "PBEsol": 48.7, "PBEsol on the mesh": 43.7}, "core's_part_of_a_in_HSE06_MHz": 0.24, "axial_b_MHz": {"HSE06": 1.03, "DD-PBE0": 0.97, "r²SCAN": 0.99, "PBEsol": 0.81, "PBEsol on the mesh": 1.28}, "principal_values_in_HSE06_MHz": [46.2, 43.2, 43.1], "axis_of_b_in_HSE06": "0.88 -0.29 0.38"}, {"nucleus": "¹³C", "count": 1, "place_Å": "3.18 3.62 -0.70", "from_the_nearest_atom_with_the_most_spin_Å": 1.83, "neighbours": "4 Si at 1.83 to 1.90 Å", "spin_on_each_atom": {"HSE06": 0.031, "DD-PBE0": 0.03, "r²SCAN": 0.029, "PBEsol": 0.03, "PBEsol on the mesh": 0.031}, "spin_in_its_sphere_in_HSE06": {"s": 0.004, "p": 0.003}, "isotropic_a_MHz": {"HSE06": 32.2, "DD-PBE0": 32.3, "r²SCAN": 36.0, "PBEsol": 32.0}, "core's_part_of_a_in_HSE06_MHz": 0.28, "axial_b_MHz": {"HSE06": 1.81, "DD-PBE0": 1.72, "r²SCAN": 1.83, "PBEsol": 1.51, "PBEsol on the mesh": 1.75}, "principal_values_in_HSE06_MHz": [35.8, 30.5, 30.2], "axis_of_b_in_HSE06": "-0.44 0.70 0.57"}, {"nucleus": "²⁹Si", "count": 1, "place_Å": "-1.49 6.26 2.48", "from_the_nearest_atom_with_the_most_spin_Å": 4.88, "neighbours": "4 C at 1.88 to 1.89 Å", "spin_on_each_atom": {"HSE06": 0.009, "DD-PBE0": 0.009, "r²SCAN": 0.01, "PBEsol": 0.009, "PBEsol on the mesh": 0.008}, "spin_in_its_sphere_in_HSE06": {"s": 0.004, "p": 0.003}, "isotropic_a_MHz": {"HSE06": -33.3, "DD-PBE0": -34.1, "r²SCAN": -35.0, "PBEsol": -35.5, "PBEsol on the mesh": -27.6}, "axial_b_MHz": {"HSE06": -1.19, "DD-PBE0": -1.12, "r²SCAN": -1.26, "PBEsol": -0.94, "PBEsol on the mesh": -0.95}, "principal_values_in_HSE06_MHz": [-35.6, -32.2, -32.0], "axis_of_b_in_HSE06": "0.91 -0.28 -0.31"}, {"nucleus": "²⁹Si", "count": 1, "place_Å": "0.06 5.39 -0.04", "from_the_nearest_atom_with_the_most_spin_Å": 2.61, "neighbours": "4 C at 1.89 to 1.90 Å and 1 Si at 2.61 Å", "spin_on_each_atom": {"HSE06": 0.069, "DD-PBE0": 0.068, "r²SCAN": 0.068, "PBEsol": 0.061, "PBEsol on the mesh": 0.058}, "spin_in_its_sphere_in_HSE06": {"s": 0.003, "p": 0.005, "d": 0.017}, "isotropic_a_MHz": {"PBEsol": -32.1, "PBEsol on the mesh": -20.8}, "axial_b_MHz": {"HSE06": -2.17, "DD-PBE0": -2.21, "r²SCAN": -2.18, "PBEsol": -2.19, "PBEsol on the mesh": -1.83}, "principal_values_in_HSE06_MHz": [-31.2, -24.8, -24.6], "axis_of_b_in_HSE06": "0.85 -0.13 0.50"}], "agreement_between_methods": {"about": "Each is against HSE06. The overlap is 1 − Σ|s − s′|/Σ(|s| + |s′|) over all atoms, and is 1 where their spins are the same. The counts and the mean are over the shells above that have a principal value of 5 MHz or more in HSE06, and the mean is of the changes' sizes, in the principal value whose axis lies nearest to that of HSE06's largest.", "DD-PBE0": {"overlap_of_the_atoms'_spins": 0.97, "shells_with_the_same_sign_of_a": "8 of 8", "same_strongest_shell": true, "mean_change_in_the_largest_principal_value_percent": 4}, "r²SCAN": {"overlap_of_the_atoms'_spins": 0.98, "shells_with_the_same_sign_of_a": "8 of 8", "same_strongest_shell": true, "mean_change_in_the_largest_principal_value_percent": 7}, "PBEsol": {"overlap_of_the_atoms'_spins": 0.9, "shells_with_the_same_sign_of_a": "8 of 8", "same_strongest_shell": true, "mean_change_in_the_largest_principal_value_percent": 12}}, "host_crystal": {"space_group": "P6_3mc", "primitive_cell_Å": ["3.0779 0.0000 0.0000", "-1.5390 2.6655 0.0000", "0.0000 0.0000 10.0772"], "supercell_matrix": [[0, 4, 0], [2, -1, -1], [-5, -2, 0]], "nearest_image_Å": 12.3}, "run_times": ["a rough start in PBEsol or PBEsol+U, an HSE06 relaxation, and the couplings in HSE06 and then in the three other methods, and in PBEsol on a mesh, in VASP (161 atoms): 4,295 s on 16 vCPUs (AMD EPYC)."]}